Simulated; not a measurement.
{"formula": "MnRuIr3", "space_group": "C2/m", "property": "Mössbauer parameters", "of": {"nucleus": "99Ru"}, "method": {"name": "r²SCAN", "program": "dft", "known_error": "In our tests its isomer shifts missed 11 measured ones by 0.06 mm/s on average, of a range of 1.9."}, "notes": ["The parameters are for atoms at rest. Velocities are for the γ ray of 89.4 keV. The coupling is eQVzz, for the excited level's tabulated quadrupole moment Q of +231 mb (Stone, IAEA, INDC(NDS)-0833, 2021).", "The hyperfine field rests on the calculated magnetic order, leaves out its orbital and dipolar parts, which can be as large, and isn't given as a value. In our tests on two oxides, with parallel spins, it was 0.9 and 2.9 times the measured one.", "The isomer shift is against Ru metal, from the density at the nucleus by a straight line that is fitted to the measured shifts of 11 sites. Four of those are complex ions, which we calculated in salts of our own choice. We haven't compared this nucleus's calculated couplings with measured ones.", "Spin–orbit coupling is left out, which can move the gradients at and beside Ir. In our tests it moved some heavy elements' by next to nothing, and Bi's in Bi₂Se₃ by over half.", "The gradients are those of the magnetic state, whose order, uneven filling of the orbitals or slight distortion can give a site a gradient or an asymmetry that the structure's symmetry forbids.", "The remaining notes are on the crystal's structure and ground state.", "r²SCAN can give a metal moments that are too large, or that the real one lacks, and can choose the wrong order."], "structure": {"cell": {"a": 13.689, "b": 3.837, "c": 5.385, "beta": 100.59}, "sites": [["Mn", "4i", 0.1999, 0, 0.3493], ["Ru", "4i", 0.401, 0, 0.958], ["Ir", "4i", -0.0003, 0, 0.2454], ["Ir", "4i", 0.2, 0, 0.8501], ["Ir", "4i", 0.3983, 0, 0.4529]], "relaxed_in": "r²SCAN", "starting_structure": "a calculated one from the Alexandria database"}, "values": {"sites": {"Ru": {"isomer_shift_mm_per_s": -0.12, "quadrupole_coupling_mm_per_s": -0.11, "Vzz_1e21_V_per_m2": -1.38, "asymmetry": 0.3, "Vzz_axis": "at 43° to its shortest bond (to Ru)", "contact_hyperfine_field_T": null}}}, "ground_state": {"method": "r²SCAN", "program": "dft", "energy_above_hull_meV_per_atom": 52, "magnetic_order": "antiferromagnetic"}, "notes_on_the_results": {"notes": ["At Ru the calculation gives a contact hyperfine field of size 0.3 T.", "By Löwdin's projections, Ru's d orbitals hold 7.24 electrons, and dxy + dx²−y² − (dxz + dyz)/2 − dz² is +0.03, with z along the axis of Vzz. These counts move charge from anions to cations, so they compare only between sites with like neighbours, and to about 0.03 electron. A positive imbalance makes Vzz more positive, but uneven p orbitals, which aren't counted, often outweigh it."]}, "run_times": {"this_property": ["r²SCAN single point with electric field gradients, 2 runs (20 atoms, spin-polarised): 4.8 min (336 k-points) and 7.2 min (660 k-points) on 16 vCPUs (Intel Xeon).", "r²SCAN single point (20 atoms, 378 k-points, spin-polarised): 3.0 min on 16 vCPUs (Intel Xeon).", "Together these used 4.0 vCPU-hours."]}}